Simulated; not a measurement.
{"formula": "YScIrO6", "space_group": "P-31c", "property": "lattice thermal conductivity", "of": {"temperature_K": 600}, "method": {"name": "the phonons' Boltzmann equation with three-phonon, four-phonon and isotope scattering but none by spins, and wave-like tunnelling between branches, on forces from r²SCAN", "program": "The DFT code, phono3py 4.13 and FourPhonon 1.3, with our own scripts for the force constants", "known_error": "In our test of r²SCAN near 300 K on 44 crystals that are bonded in three dimensions, it lay typically 13% above single crystals' measured values and 50% above polycrystals', and one in ten was off by a factor of 2. None of those was a metal or a magnet, or held hydrogen."}, "notes": ["The crystal is taken as perfectly ordered, and any mixing of its elements on one kind of site, as in a solid solution, would usually lower the conductivity, and greatly if their masses differ widely.", "The conductivity is a mean over directions, for the perfect lattice as it is at 0 K, whether or not that survives to this temperature.", "The force constants were fitted to the forces in 40 randomly displaced supercells, with Born charges found by perturbation theory with PBEsol+U, on the crystal as relaxed in that, with a U of 2.5 eV on Ir.", "The strongest bonds set the cubic forces' share, which says little of a loosely held atom.", "The carriers' medians are weighted by the heat that each mode carries, and that of the free path needn't be the product of the other two. These medians follow whichever modes still carry the heat, so more scattering can raise them.", "Branches are counted from the lowest at each wavevector.", "The phonons' mesh has 405 wavevectors, and a listed mode's share of the heat is that of all its equivalent wavevectors together. The modes nearest Γ also stand for the longer waves that the mesh misses, so their shares, and those of the lowest frequencies, depend on the mesh.", "Tunnelling between branches is in the conductivity, and is left out of the shares of the heat and of the medians.", "The heat capacity and the diffusivity too are the vibrations' alone.", "Wavevectors q are in the reciprocal axes of the conventional cell.", "The values leave out spin–orbit coupling.", "The remaining notes are on the crystal's structure and ground state.", "With spin–orbit coupling a gap in r²SCAN is usually too narrow, so it needn't be nearer the real one than the gap without.", "The magnetic orders were compared without spin–orbit coupling, which is strong on Ir, and can change which is lowest.", "r²SCAN can choose the wrong magnetic order, or give one to a crystal that really has none."], "caution": "The crystal's structure or ground state is in some doubt; see the notes after the results.", "values": {"conductivity_W_per_m_K": 3.5, "conductivity_by_axis_W_per_m_K": {"a": 3.7, "b": 3.7, "c": 2.9}, "isotopically_pure_conductivity_W_per_m_K": 3.5, "conductivity_in_100_nm_grains_W_per_m_K": 2.7, "conductivity_by_axis_within_one_100_nm_grain_W_per_m_K": {"a": 2.9, "b": 2.9, "c": 2.3}, "frequency_below_which_heat_is_carried_in_100_nm_grains_cm-1": {"50%": 67, "90%": 195}, "percent_of_heat_by_the_lowest_three_branches_in_100_nm_grains": 65, "lattice_thermal_diffusivity_mm2_per_s": 1.1, "isochoric_heat_capacity_MJ_per_m3_K": 3.02, "heat_carriers": {"median_free_path_nm": 23, "median_speed_km_per_s": 2.8, "median_lifetime_ps": 6.7, "percent_of_heat_capacity_that_carries_half_the_heat": 0.78}, "frequency_below_which_heat_is_carried_cm-1": {"50%": 62, "90%": 153}, "percent_of_heat_by_frequency_cm-1": {"0 to 25": 4, "25 to 50": 26, "50 to 75": 37, "75 to 100": 16, "100 to 125": 4, "125 to 150": 3, "150 to 175": 2, "175 to 200": 1, "200 to 225": 2, "225 to 250": 1, "over 250": 5}, "percent_of_heat_by_branch": {"1": 28, "2": 20, "3": 25, "4": 5, "5": 5, "6": 2, "7 to 54": 14}, "modes_that_carry_the_most_heat": [{"branch": 3, "at": "q = (1/9, 0, 0)", "equivalent_wavevectors": 6, "frequency_cm-1": 53, "speed_km_per_s": 6.3, "lifetime_ps": 14, "percent_of_heat": 9.1}, {"branch": 1, "at": "q = (1/9, 0, 1/5)", "equivalent_wavevectors": 12, "frequency_cm-1": 30, "speed_km_per_s": 2.9, "lifetime_ps": 31, "percent_of_heat": 6.8}, {"branch": 3, "at": "q = (1/9, 0, 1/5)", "equivalent_wavevectors": 12, "frequency_cm-1": 65, "speed_km_per_s": 5.4, "lifetime_ps": 6.8, "percent_of_heat": 5.4}, {"branch": 1, "at": "q = (1/9, 0, 0)", "equivalent_wavevectors": 6, "frequency_cm-1": 25, "speed_km_per_s": 2.9, "lifetime_ps": 28, "percent_of_heat": 3.9}, {"branch": 2, "at": "q = (1/9, 0, 1/5)", "equivalent_wavevectors": 12, "frequency_cm-1": 36, "speed_km_per_s": 3.4, "lifetime_ps": 12, "percent_of_heat": 3.8}, {"branch": 2, "at": "q = (1/9, 0, 0)", "equivalent_wavevectors": 6, "frequency_cm-1": 31, "speed_km_per_s": 3.7, "lifetime_ps": 12, "percent_of_heat": 2.8}, {"branch": 3, "at": "q = (0, 0, 1/5)", "equivalent_wavevectors": 2, "frequency_cm-1": 36, "speed_km_per_s": 5.0, "lifetime_ps": 21, "percent_of_heat": 2.6}, {"branch": 1, "at": "q = (1/9, 0, 2/5)", "equivalent_wavevectors": 12, "frequency_cm-1": 44, "speed_km_per_s": 2.8, "lifetime_ps": 14, "percent_of_heat": 2.4}], "heat_capacity_weighted_anharmonic_linewidth_percent_of_frequency": 3.4, "cubic_forces_at_classical_thermal_displacements_percent_of_harmonic": 22, "four_phonon_percent_of_heat_carrying_phonons_scattering": 8, "tunnelling_percent_of_conductivity": 12}, "structure": {"cell": {"a": 5.24, "c": 9.632}, "sites": [["Y", "2b", 0, 0, 0], ["Sc", "2c", "1/3", "2/3", 0.25], ["Ir", "2d", "2/3", "1/3", 0.25], ["O", "12i", 0.0241, 0.3661, 0.638]], "relaxed_in": "r²SCAN", "starting_structure": "a calculated one from the Alexandria database"}, "ground_state": {"method": "r²SCAN", "program": "dft", "energy_above_hull_meV_per_atom": 29, "magnetic_order": "antiferromagnetic", "kind_of_order_is_decided_in_this_method": false}, "notes_on_the_results": {"notes": ["The forces are those of the antiferromagnetic state that was calculated, at 0 K. Its spins then have less symmetry than the crystal, so the fit averages the force constants over their domains, and misses the harmonic forces by 1.1%. Heat that the spins carry is left out, and so is their scattering of phonons. That scattering would lower the lattice's part, above all where the spins are disordered. In our test at 300 K, MnF₂, MnO and MnTe, and NiO and Fe₂O₃ with a U, came out at 0.7 to 1.4 times their measured conductivities, but Cr₂O₃ at 3.4 times.", "The conductivity would be 7% higher without four-phonon scattering, and 1% higher in the relaxation-time approximation.", "Our own correction for the longest sound waves, which phono3py's mesh samples poorly, gives 13% of the conductivity.", "The grains' walls are taken to scatter every phonon. The conductivity in grains includes 0.41 W/(m K) of tunnelling, which was calculated again with the walls' scattering added to the modes' widths. The values by axis within one grain include tunnelling.", "Tunnelling isn't calculated again for the mean values without four-phonon scattering and with one isotope of each element, but is held at 0.41 W/(m K).", "By the fitted force constants, the lowest optical mode at Γ is 96 cm⁻¹, moving the atoms mostly perpendicular to c, with 61% of its kinetic energy on Ir, 25% on O and 14% on Sc; and the lowest mode of the waves that double the cell, at M, is 47 cm⁻¹, with 47% of its kinetic energy on Y, 24% on Ir, 16% on Sc and 13% on O. A mode can be low because its atoms are heavy, so these shares needn't show which atom is held most loosely.", "A separate calculation of its harmonic spectrum, by frozen waves, found no imaginary mode at its own wavevectors.", "The remaining notes are on the crystal's structure and ground state.", "The magnetic order is undecided, since the states that were compared may fill their orbitals differently.", "The ground state's band edges weren't searched for again with spin–orbit coupling, so its gap with that may be too wide.", "Without a U, the gap in r²SCAN of a compound with moments on an open d shell can be several times too narrow."]}, "run_times": {"this_property": ["Drawing of randomly displaced supercells: 3 s on 4 vCPUs (Intel Xeon).", "r²SCAN single point, 44 runs (spin-polarised): from 31 s (144 atoms, 4 k-points) to 3.0 min (180 atoms, 9 k-points) on 16 vCPUs (AMD EPYC), summing to 50 min.", "PBEsol+U single point, 6 runs (36 atoms, 24 k-points, spin-polarised): 22 to 44 s each on 4 vCPUs (AMD EPYC), summing to 3.3 min.", "PBEsol+U single point, 2 runs (36 atoms, spin-polarised): 29 s (96 k-points) and 50 s (90 k-points) on 16 vCPUs (AMD EPYC).", "PBEsol+U search for the lowest filling of the orbitals (36 atoms, 6 k-points, spin-polarised, light settings): 36 s on 4 vCPUs (AMD EPYC).", "PBEsol+U relaxation (36 atoms, 54 k-points, spin-polarised, 6 steps): 26 s on 16 vCPUs (AMD EPYC).", "PBEsol+U single point with band energies, 3 runs (36 atoms, 90 k-points, spin-polarised): from 37 s (bands at 27 k-points) to 61 s (bands at 114 k-points) on 16 vCPUs (AMD EPYC), summing to 2.3 min.", "PBEsol+U DFPT permittivity and Born charges with their ground state (36 atoms, 90 k-points, further k-points of its own for the field's response, spin-polarised): 7.1 min on 16 vCPUs (AMD EPYC).", "phono3py and FourPhonon, phonon Boltzmann transport with three-phonon scattering and randomly sampled four-phonon processes, after a fit of force constants to given forces (18 atoms, 405 three-phonon q-points): 4.1 min on 16 vCPUs (AMD EPYC).", "Together these used 18 vCPU-hours."]}}